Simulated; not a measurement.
{"formula": "TaB2", "space_group": "P6/mmm", "property": "the elastic constants, and the bulk, shear and Young's moduli", "method": {"name": "small strains, starting from the crystal as relaxed in optB88-vdW", "program": "VASP 6.6.1", "run_in": "optB88-vdW", "as_run": ["VASP strained the relaxed crystal, in optB88-vdW."], "in_general": "The cell is strained slightly along each independent direction, its atoms are relaxed, and the elastic constants are read from the stresses, in the ground state's own method and magnetic order. The moduli are Hill's means for a dense polycrystal at 0 K. They say how a perfect crystal gives at first, and nothing of when it yields or breaks. Our DFT code, VASP or ABINIT gives the forces and stresses, and our own scripts fit the constants to them. Outside our DFT code they also relax the atoms, and they correct VASP's stress for its cutoff."}, "notes": ["VASP strained the relaxed crystal, in optB88-vdW."], "structure": {"cell": {"a": 3.094, "c": 3.351}, "sites": [["Ta", "1a", 0, 0, 0], ["B", "2d", "1/3", "2/3", 0.5]], "relaxed_in": "optB88-vdW", "starting_structure": "a measured one from the Crystallography Open Database"}, "values": {"bulk_modulus_in_GPa": 300, "shear_modulus_in_GPa": 185, "Young's_modulus_in_GPa": 459}, "notes_on_the_results": {"notes": ["Elastic constants in GPa (atoms relaxed under strains of about 2%, x along a and y in the plane of a and b): C₁₁ = 582, C₁₂ = 142, C₁₃ = 212, C₃₃ = 416, C₄₄ = 195.", "A polycrystal, by Hill's mean: bulk modulus 300 GPa, shear modulus 185 GPa, Young's modulus 459 GPa, Poisson's ratio 0.24."]}, "run_times": {"this_calculation": ["The learned potential PET-OMat, finite-difference Hessian to precondition DFT's relaxation, 4 runs (3 atoms): 1 to 9 s each on 4 vCPUs (AMD EPYC), summing to 20 s.", "VASP, optB88-vdW relaxation in a fixed cell for the elastic constants, 4 runs (3 atoms, 12,672 k-points): from 53 s (1 step) to 7.9 min (2 steps) on 16 vCPUs, summing to 14 min.", "Together these used 3.7 vCPU-hours."]}}